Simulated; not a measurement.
{"material": "amorphous SiO₂/largely crystalline HfO₂ with an oxide layer of 75% Mg and 25% Ba", "family": "dipole layers between amorphous silica and largely crystalline hafnia", "design": {"dopant": "Mg", "codopant": "Ba", "share": 25}, "added_cations_1e14_per_cm2": {"Ba": 1.81, "Mg": 5.44}, "method": "Learned potentials made this structure. NEP89 quenched the two films, and PET-MAD relaxed them, and then, with every mass set to 25 u, melted the middle of the stack at 5000 K, held it at 3200 K for 4.5 ps, cooled it to 1400 K in 9 ps and then to 100 K, and relaxed it. r²SCAN at 500 eV (PAW, Γ point, dipole correction) then relaxed it for up to 12 steps, towards 0.12 eV/Å. Atoms tagged 0 stayed where the potentials put them, and those tagged 2 moved as one body. The undoped stacks' and crystalline oxides' values were calculated beforehand in the DFT code, with the same PAW files. A threshold shift is the vacuum step of a blank, which is the same stack with a layer of HfO₂, less this stack's.", "check_against_measurements": "This method missed its check: for six elements, differences between mean shifts were 0.32 V off, where 0.25 was allowed and predicting no change gives 0.44. That supports a large change's direction, and not its size. The other quantities are unchecked. No measured shift was compared for Ba.", "limits": "There is no silicon channel, gate metal or fixed charge, and the layer was put at the interface by hand. The potentials have no explicit long-range electrostatics. PET-MAD's energies favour large dipoles more than r²SCAN's do, so it probably exaggerates differences between layers. The slab's free faces can set its gap. The melt's height is fixed by an assumed volume for each oxide, which the added thickness mostly repeats.", "note": "This is one small glass. Its step scatters from glass to glass by 0.6 to 1.2 V, depending on the layer, so only the mean of many is a prediction. A state's shares are as the DFT code divides it among the atoms, and another division would give other shares.", "zero_of_the_shifts": "The blank only adds HfO₂ to HfO₂, which should shift nothing, yet its vacuum step lies 0.26 ± 0.05 V from that of the stack with no layer, for an unknown cause. So the zero of these shifts is unsure by about that much, and those from the blank were mostly more negative than the measured ones.", "threshold_shift_of_all_cells_V": {"mean": -0.705, "standard_error": 0.079, "cells": 128, "mean_from_the_stack_with_no_layer": -0.441}, "r2SCAN": {"vacuum_step_hafnia_less_silica_eV": -0.204, "slab_gap_eV": 3.783, "highest_filled_state_shares": {"O": 0.94, "Si": 0.0, "Hf": 0.03, "Mg": 0.02, "Ba": 0.01}, "lowest_empty_state_shares": {"O": 0.63, "Si": 0.15, "Hf": 0.02, "Mg": 0.17, "Ba": 0.03}, "threshold_shift_V": -1.321, "largest_force_left_eV_per_angstrom": 0.096, "dopants": {"Ba": {"effective_coordination_number": 6.03, "oxygen_bond_angstrom": 2.722, "share_of_its_oxygens_on_Si": 0.5, "share_of_its_oxygens_on_Hf": 0.5}, "Mg": {"effective_coordination_number": 3.91, "oxygen_bond_angstrom": 1.994, "share_of_its_oxygens_on_Si": 0.55, "share_of_its_oxygens_on_Hf": 0.45}}, "Si_O_Si_bridges": 45, "oxygens_on_one_Si": 7, "O_O_bonds": 0}, "structure_from_the_learned_potentials": {"cell_angstrom": [10.5, 10.5, 28.0], "elements": "O Si Si O O O Si O O O O Si O Si Si O Si Si O O O Si Si O O O O O O O O O Si O O O Si Si O O O Si O O O O Si O Si O Si O O O O Si O O Si Si O O Si Si O O Si O Si O O O Hf O O Hf O O Hf O O O Hf Hf Hf O O Hf O O Hf O O Hf O O O Hf O O O O O O Hf Hf O O O O O O O O O O O Hf Hf O O O O O O Hf Hf O O Hf O O Hf Hf Hf O O O O Hf O Hf Hf Hf Mg O O Mg O Mg Ba Mg Mg Mg O O O Ba O O", "tags": "1101111001111010111110111011011110010100000000110000011001111100100100001221221122211221221112221111111221112112122212211121221222112222211112211111111111111111", "positions_angstrom": [[1.463, 2.391, 9.56], [1.776, 8.066, 9.3], [0.545, 3.571, 8.781], [0.77, 2.788, 12.344], [0.074, 4.429, 10.023], [0.176, 3.762, 18.855], [4.841, 2.636, 11.439], [4.433, 6.752, 5.194], [5.133, 9.379, 5.69], [3.696, 1.245, 15.338], [4.846, 5.477, 9.434], [9.371, 7.781, 10.53], [7.361, 0.016, 12.252], [8.955, 9.348, 6.831], [5.622, 10.339, 12.352], [5.259, 4.156, 5.25], [0.433, 7.566, 13.053], [8.523, 1.089, 11.935], [0.97, 6.032, 13.035], [5.119, 2.022, 9.959], [8.393, 4.844, 12.26], [8.358, 6.497, 8.084], [2.53, 9.603, 11.644], [1.837, 8.821, 16.999], [3.23, 2.909, 11.62], [4.256, 7.725, 7.632], [8.779, 6.559, 9.664], [1.488, 8.683, 12.466], [6.817, 6.023, 8.008], [5.099, 1.462, 12.593], [8.436, 9.015, 10.11], [5.815, 9.829, 13.957], [5.8, 0.612, 9.41], [9.848, 2.943, 7.807], [9.446, 10.3, 8.045], [3.865, 9.789, 12.547], [4.066, 5.213, 5.628], [1.793, 2.224, 11.124], [5.896, 3.523, 7.66], [5.955, 1.586, 5.735], [10.474, 4.151, 5.518], [6.244, 3.152, 6.115], [1.408, 8.662, 7.868], [2.59, 8.597, 5.627], [10.284, 9.016, 5.905], [8.441, 7.936, 7.405], [7.358, 3.983, 11.402], [9.542, 0.718, 10.696], [6.064, 0.06, 6.349], [7.864, 3.404, 5.928], [1.165, 8.214, 6.335], [2.559, 4.74, 5.181], [1.379, 4.453, 7.684], [7.396, 0.824, 9.302], [2.033, 0.666, 11.506], [1.242, 4.994, 6.132], [0.971, 6.608, 6.164], [2.51, 6.63, 9.224], [0.306, 1.929, 13.791], [8.748, 10.478, 9.482], [5.478, 10.102, 10.663], [7.203, 4.246, 9.822], [9.262, 3.897, 6.592], [3.867, 6.323, 8.421], [2.737, 9.055, 10.15], [5.434, 0.229, 7.848], [4.122, 8.143, 6.033], [0.402, 7.942, 10.096], [6.134, 4.733, 8.722], [9.126, 5.378, 7.234], [7.634, 10.082, 6.192], [3.843, 5.244, 7.227], [3.65, 2.243, 17.379], [5.419, 7.659, 21.003], [5.418, 10.382, 20.809], [0.136, 2.369, 17.338], [8.919, 7.659, 21.001], [7.171, 5.173, 22.764], [0.131, 7.552, 17.53], [1.39, 0.775, 14.093], [8.921, 10.382, 20.81], [0.168, 2.732, 22.814], [8.919, 3.88, 22.391], [8.881, 4.866, 18.707], [7.19, 2.239, 17.383], [3.668, 5.173, 22.764], [8.917, 2.408, 21.001], [3.677, 7.502, 17.374], [3.668, 7.981, 22.816], [7.168, 2.731, 22.819], [8.917, 10.159, 18.685], [0.153, 1.059, 19.13], [5.369, 8.723, 16.974], [8.92, 9.129, 22.393], [0.169, 7.981, 22.816], [0.17, 10.424, 22.766], [7.122, 7.418, 15.336], [1.931, 4.851, 18.631], [7.825, 2.461, 11.595], [5.527, 0.868, 17.181], [7.224, 6.256, 19.133], [7.217, 0.991, 19.139], [7.153, 8.978, 18.811], [0.168, 5.174, 22.764], [1.92, 3.879, 22.391], [7.166, 7.457, 17.372], [3.63, 3.728, 18.929], [5.343, 3.394, 17.127], [7.169, 10.422, 22.766], [3.638, 1.03, 19.062], [1.969, 3.432, 17.078], [8.921, 5.133, 20.807], [3.545, 6.27, 19.076], [1.92, 10.382, 20.809], [5.42, 5.133, 20.808], [5.42, 2.408, 21.004], [5.401, 6.217, 17.266], [5.42, 3.88, 22.391], [7.168, 6.544, 21.29], [8.969, 6.192, 17.149], [8.884, 3.501, 17.128], [0.194, 6.302, 19.132], [1.92, 2.407, 21.001], [7.143, 3.742, 18.886], [3.669, 2.732, 22.817], [3.669, 1.293, 21.292], [5.388, 4.797, 18.684], [7.17, 7.981, 22.818], [1.918, 5.133, 20.808], [1.919, 9.129, 22.392], [8.993, 0.937, 17.123], [3.641, 8.995, 18.828], [0.168, 6.543, 21.29], [5.42, 9.129, 22.393], [0.168, 1.293, 21.291], [1.918, 7.659, 21.0], [3.669, 10.423, 22.767], [1.774, 6.22, 16.99], [7.109, 2.16, 15.372], [1.876, 10.138, 18.724], [1.752, 0.933, 17.163], [7.168, 1.293, 21.292], [3.668, 6.544, 21.29], [5.431, 10.061, 18.673], [3.235, 1.156, 13.456], [9.446, 1.165, 13.263], [9.517, 7.667, 12.171], [2.16, 10.325, 15.643], [0.29, 7.87, 14.646], [5.61, 0.985, 15.176], [8.554, 9.553, 14.731], [5.359, 8.183, 14.984], [10.393, 4.769, 11.855], [1.897, 6.558, 14.993], [8.978, 8.718, 17.116], [5.752, 3.9, 11.883], [3.588, 7.444, 15.282], [8.061, 4.637, 14.924], [10.493, 2.848, 15.044], [0.176, 8.981, 18.975]]}, "structure_after_r2SCAN": {"cell_angstrom": [10.5, 10.5, 28.0], "elements": "O Si Si O O O Si O O O O Si O Si Si O Si Si O O O Si Si O O O O O O O O O Si O O O Si Si O O O Si O O O O Si O Si O Si O O O O Si O O Si Si O O Si Si O O Si O Si O O O Hf O O Hf O O Hf O O O Hf Hf Hf O O Hf O O Hf O O Hf O O O Hf O O O O O O Hf Hf O O O O O O O O O O O Hf Hf O O O O O O Hf Hf O O Hf O O Hf Hf Hf O O O O Hf O Hf Hf Hf Mg O O Mg O Mg Ba Mg Mg Mg O O O Ba O O", "tags": "1101111001111010111110111011011110010100000000110000011001111100100100001221221122211221221112221111111221112112122212211121221222112222211112211111111111111111", "positions_angstrom": [[1.481, 2.382, 9.488], [1.753, 8.031, 9.288], [0.545, 3.571, 8.781], [0.728, 2.732, 12.267], [0.075, 4.405, 10.032], [0.082, 3.703, 18.613], [4.816, 2.631, 11.404], [4.433, 6.752, 5.194], [5.133, 9.379, 5.69], [3.622, 1.214, 15.156], [4.849, 5.482, 9.433], [9.339, 7.78, 10.504], [7.305, 0.021, 12.135], [8.955, 9.348, 6.831], [5.576, 10.319, 12.265], [5.259, 4.156, 5.25], [0.383, 7.548, 13.005], [8.478, 1.084, 11.885], [0.936, 6.021, 12.926], [5.112, 2.03, 9.927], [8.342, 4.878, 12.22], [8.358, 6.497, 8.084], [2.478, 9.579, 11.6], [1.777, 8.751, 16.784], [3.197, 2.883, 11.584], [4.256, 7.725, 7.632], [8.755, 6.544, 9.662], [1.426, 8.677, 12.423], [6.817, 6.023, 8.008], [5.072, 1.442, 12.524], [8.404, 9.01, 10.073], [5.781, 9.767, 13.825], [5.788, 0.617, 9.392], [9.848, 2.943, 7.807], [9.446, 10.3, 8.045], [3.814, 9.788, 12.478], [4.066, 5.213, 5.628], [1.762, 2.202, 11.056], [5.896, 3.523, 7.66], [5.955, 1.586, 5.735], [10.474, 4.151, 5.518], [6.244, 3.152, 6.115], [1.408, 8.662, 7.868], [2.59, 8.597, 5.627], [10.284, 9.016, 5.905], [8.441, 7.936, 7.405], [7.33, 3.983, 11.379], [9.524, 0.723, 10.661], [6.064, 0.06, 6.349], [7.864, 3.404, 5.928], [1.165, 8.214, 6.335], [2.559, 4.74, 5.181], [1.379, 4.453, 7.684], [7.383, 0.833, 9.28], [2.007, 0.64, 11.383], [1.242, 4.994, 6.132], [0.971, 6.608, 6.164], [2.489, 6.597, 9.196], [0.269, 1.841, 13.689], [8.726, 10.477, 9.465], [5.427, 10.072, 10.59], [7.2, 4.227, 9.8], [9.262, 3.897, 6.592], [3.867, 6.323, 8.421], [2.732, 8.994, 10.131], [5.434, 0.229, 7.848], [4.122, 8.143, 6.033], [0.369, 7.916, 10.061], [6.134, 4.733, 8.722], [9.126, 5.378, 7.234], [7.634, 10.082, 6.192], [3.843, 5.244, 7.227], [3.556, 2.203, 17.163], [5.31, 7.6, 20.75], [5.309, 10.323, 20.557], [0.047, 2.312, 17.109], [8.81, 7.599, 20.749], [7.062, 5.113, 22.511], [0.034, 7.491, 17.263], [1.339, 0.67, 13.914], [8.812, 10.323, 20.557], [0.059, 2.673, 22.561], [8.81, 3.82, 22.138], [8.795, 4.808, 18.459], [7.108, 2.182, 17.161], [3.559, 5.114, 22.512], [8.808, 2.349, 20.749], [3.581, 7.453, 17.161], [3.559, 7.922, 22.564], [7.059, 2.672, 22.567], [8.821, 10.1, 18.448], [0.044, 0.992, 18.88], [5.272, 8.668, 16.752], [8.811, 9.07, 22.14], [0.06, 7.922, 22.563], [0.06, 10.364, 22.514], [7.019, 7.333, 15.111], [1.835, 4.789, 18.401], [7.823, 2.477, 11.571], [5.45, 0.814, 16.956], [7.112, 6.197, 18.882], [7.125, 0.936, 18.895], [7.046, 8.922, 18.595], [0.059, 5.114, 22.512], [1.81, 3.82, 22.138], [7.064, 7.409, 17.174], [3.542, 3.666, 18.707], [5.245, 3.353, 16.875], [7.06, 10.362, 22.514], [3.539, 0.968, 18.821], [1.891, 3.383, 16.853], [8.811, 5.073, 20.554], [3.454, 6.21, 18.83], [1.81, 10.322, 20.557], [5.31, 5.074, 20.555], [5.31, 2.349, 20.751], [5.305, 6.151, 17.007], [5.31, 3.82, 22.138], [7.059, 6.485, 21.038], [8.855, 6.134, 16.898], [8.786, 3.445, 16.894], [0.085, 6.243, 18.868], [1.81, 2.348, 20.749], [7.043, 3.687, 18.64], [3.56, 2.673, 22.564], [3.559, 1.233, 21.04], [5.288, 4.741, 18.44], [7.06, 7.921, 22.565], [1.809, 5.073, 20.555], [1.81, 9.069, 22.139], [8.891, 0.866, 16.867], [3.548, 8.936, 18.608], [0.059, 6.484, 21.037], [5.311, 9.07, 22.14], [0.058, 1.234, 21.038], [1.809, 7.6, 20.747], [3.56, 10.364, 22.515], [1.692, 6.149, 16.768], [7.012, 2.136, 15.14], [1.774, 10.078, 18.49], [1.656, 0.87, 16.923], [7.059, 1.234, 21.04], [3.559, 6.485, 21.037], [5.33, 10.01, 18.445], [3.166, 1.166, 13.316], [9.389, 1.109, 13.209], [9.465, 7.682, 12.139], [2.133, 10.23, 15.451], [0.217, 7.796, 14.594], [5.531, 0.957, 14.983], [8.452, 9.476, 14.568], [5.268, 8.105, 14.785], [10.333, 4.716, 11.863], [1.862, 6.421, 14.816], [8.856, 8.651, 16.9], [5.72, 3.901, 11.85], [3.496, 7.398, 15.057], [7.721, 4.681, 14.81], [10.501, 2.775, 14.927], [0.08, 8.916, 18.705]]}, "run_times": ["melt and quench of 2 cells with the learned potential PET-MAD, 64 runs (160 atoms): 1,922 to 4,741 s each on 4 vCPUs (AMD EPYC, Intel Xeon).", "r²SCAN relaxation, 128 runs (160 atoms): 96 to 1,049 s each on 16 vCPUs (AMD EPYC, Intel Xeon).", "HSE06 single point, 4 runs (160 atoms): 416 to 700 s each on 16 vCPUs (AMD EPYC, Intel Xeon)."]}